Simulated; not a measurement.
{"material": "NiIn", "structure_type": "space group P6/mmm", "space_group": "P6/mmm (191)", "method": "Plane-wave PAW DFT, on a perfect, fully ordered crystal. r²SCAN, PBEsol and RPBE each relaxed it at 0 K within its space group, and searched its primitive cell for a lower electronic or magnetic state. Each keeps its own lattice. The main method is r²SCAN, whose lattice and moments any further method takes, with no such search. Spin–orbit coupling is left out unless it's named. Each film or square line is a flawless single crystal at 295 K, with the bulk's bands, and with walls that are assumed to scatter every electron diffusely. Grain boundaries, liners, surface states and confinement are left out, so the narrowest widths only show that model's limit. It's solved in the relaxation-time approximation, in which each state takes the transport time of the nearest patch of the Fermi surface in the bulk's full Boltzmann solution for scattering by phonons. A mean is over 192 evenly spread orientations, as for long grains in series.", "lab_check": "This model passed its lab check on elemental metals' films. With diffuse faces the main method differed from 16 measured rises in resistivity of thin single-crystal films, of 6 elemental metals and nearly all from one laboratory, by 39% on average (12 too low), where our limit for passing is 50%, and gave about half of the one magnet's. It differed from 12 less certain values by a factor of 1.5 on average. An earlier study of this model missed a stricter limit on more films. Lines are unchecked. No compound has a firm check.", "conventional_cell_by_method": {"r²SCAN": {"a_A": 5.2185, "c_A": 4.3316}, "PBEsol": {"a_A": 5.1931, "c_A": 4.3103}, "RPBE": {"a_A": 5.3384, "c_A": 4.4319}}, "primitive_cell_in_r²SCAN": {"vectors_A": [[5.2185, 0.0, 0.0], [-2.6093, 4.5194, 0.0], [0.0, 0.0, 4.3316]], "fractional_sites": [["Ni", 0.5, 0.0, 0.0], ["Ni", 0.0, 0.5, 0.0], ["Ni", 0.5, 0.5, 0.0], ["In", 0.0, 0.0, 0.0], ["In", 0.3333, 0.6667, 0.5], ["In", 0.6667, 0.3333, 0.5]]}, "largest_difference_from_a_fuller_solution_on_the_Cartesian_axes_at_5_to_20_nm_percent": {"r²SCAN": 5.3, "PBEsol": 5.6, "RPBE": 5.8, "r²SCAN with spin–orbit coupling": 5.2}, "widths_nm": [2, 3, 4, 5, 7, 10, 15, 20, 30, 50], "mean_resistivity_uohm_cm": {"r²SCAN": {"bulk": 16.6, "film": [78.3, 60.3, 50.7, 44.6, 37.3, 31.5, 26.7, 24.2, 21.6, 19.4], "line": [154.0, 109.0, 86.9, 73.3, 57.5, 45.5, 35.9, 31.1, 26.1, 22.1]}, "PBEsol": {"bulk": 15.5, "film": [72.7, 56.0, 47.1, 41.5, 34.8, 29.4, 24.9, 22.6, 20.2, 18.2], "line": [143.0, 102.0, 80.8, 68.1, 53.5, 42.3, 33.5, 29.0, 24.4, 20.7]}, "RPBE": {"bulk": 20.0, "film": [83.2, 64.6, 54.7, 48.5, 41.0, 35.1, 30.1, 27.6, 24.9, 22.8], "line": [158.0, 113.0, 90.5, 76.8, 61.0, 48.9, 39.3, 34.4, 29.5, 25.5]}, "r²SCAN with spin–orbit coupling": {"bulk": 17.2, "film": [80.1, 61.8, 52.0, 45.8, 38.4, 32.4, 27.5, 25.0, 22.3, 20.1], "line": [157.0, 112.0, 88.8, 74.9, 58.9, 46.6, 36.9, 32.0, 26.9, 22.9]}}, "least_and_most_of_the_orientations_tried_in_r²SCAN_uohm_cm": {"film": {"5 nm": [7.05, 72.4], "10 nm": [5.41, 52.0], "20 nm": [4.46, 39.4]}, "line": {"5 nm": [11.2, 108.0], "10 nm": [7.39, 67.3], "20 nm": [5.4, 46.0]}}, "by_top_face_in_r²SCAN_uohm_cm": {"(0001), with the current along [11-20]": {"film": {"5 nm": 71.3, "10 nm": 52.0, "20 nm": 39.4}, "line": {"5 nm": 98.2, "10 nm": 63.9, "20 nm": 44.6}}, "(0001), with the current at right angles to [11-20]": {"film": {"5 nm": 71.3, "10 nm": 52.0, "20 nm": 39.4}, "line": {"5 nm": 108.0, "10 nm": 67.0, "20 nm": 45.5}}, "(10-10), with the current along [0001]": {"film": {"5 nm": 7.28, "10 nm": 5.48, "20 nm": 4.48}, "line": {"5 nm": 11.2, "10 nm": 7.39, "20 nm": 5.4}}, "(10-10), with the current at right angles to [0001]": {"film": {"5 nm": 42.9, "10 nm": 33.6, "20 nm": 28.3}, "line": {"5 nm": 98.2, "10 nm": 63.9, "20 nm": 44.6}}, "(11-20), with the current along [0001]": {"film": {"5 nm": 7.05, "10 nm": 5.41, "20 nm": 4.46}, "line": {"5 nm": 11.2, "10 nm": 7.39, "20 nm": 5.4}}, "(11-20), with the current at right angles to [0001]": {"film": {"5 nm": 45.4, "10 nm": 34.7, "20 nm": 28.7}, "line": {"5 nm": 108.0, "10 nm": 67.0, "20 nm": 45.5}}, "(10-11), with the current along [-12-10]": {"film": {"5 nm": 69.1, "10 nm": 48.3, "20 nm": 36.2}, "line": {"5 nm": 99.7, "10 nm": 65.0, "20 nm": 45.4}}, "(10-11), with the current at right angles to [-12-10]": {"film": {"5 nm": 45.1, "10 nm": 29.3, "20 nm": 21.2}, "line": {"5 nm": 59.1, "10 nm": 35.9, "20 nm": 24.3}}}, "mean_resistivity_of_a_10_nm_line": {"range_across_methods_as_percent_of_their_mean": 14.0, "over_copper's_in_the_same_functional": {"r²SCAN": 5.6, "PBEsol": 5.27, "RPBE": 5.63, "r²SCAN with spin–orbit coupling": 5.74}}, "mean_resistivity_of_a_5_nm_line": {"range_across_methods_as_percent_of_their_mean": 12.0, "over_copper's_in_the_same_functional": {"r²SCAN": 5.05, "PBEsol": 4.75, "RPBE": 4.98, "r²SCAN with spin–orbit coupling": 5.16}}, "run_times": ["r²SCAN relaxation of the crystal, with a search for lower electronic states, in the DFT code (6 atoms): 85 s on 32 vCPUs (AMD EPYC 9755).", "PBEsol relaxation of the crystal, with a search for lower electronic states, in the DFT code (6 atoms): 50 s on 32 vCPUs (AMD EPYC 9755).", "RPBE relaxation of the crystal, with a search for lower electronic states, in the DFT code (6 atoms): 34 s on 32 vCPUs (AMD EPYC).", "r²SCAN phonons and phonon-limited resistivity, in the DFT code (6 atoms): 139 s on one H100.", "PBEsol phonons and phonon-limited resistivity, in the DFT code (6 atoms): 110 s on one H100.", "RPBE phonons and phonon-limited resistivity, in the DFT code (6 atoms): 112 s on one H100.", "r²SCAN with spin–orbit coupling phonons and phonon-limited resistivity, in the DFT code (6 atoms): 351 s on one H100."]}